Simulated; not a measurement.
{"formula": "NbTcO4", "space_group": "I4_1md", "property": "effective masses", "method": {"name": "r²SCAN without spin–orbit coupling or phonons, as the bare bands' conductivity masses, averaged over each edge's carriers at 300 K", "program": "The DFT code and BoltzTraP2 26.3.1", "known_error": "We have no test on magnets, whose masses depend strongly on the functional."}, "notes": ["A carrier's mass is the harmonic mean over directions.", "The distance to the next band is the least at one k-point, among the states within 0.1 eV of the edge.", "The moments are held in their order, which a real crystal may have lost at 300 K. Another order, even of nearly the same energy, can halve or double a heavy mass.", "Coordinates of k are in the reciprocal axes of the conventional cell.", "The remaining notes are on the crystal's structure and ground state.", "r²SCAN can choose the wrong magnetic order, or give one to a crystal that really has none."], "caution": "Some of these results are doubtful; see the notes after them.", "values": {"electron_mass_mₑ": 2.7, "electron_masses_by_direction_mₑ": {"in the ab plane": 2.1, "along c": 7.1}, "electron_density_of_states_mass_mₑ": 8.9, "effective_density_of_conduction_states_at_300_K_per_cm3": 6.7e+20, "conduction_bottom_at": "near k = (0.2, 0.03, 0)", "distance_to_the_next_conduction_band_of_its_spin_eV": 0.0, "hole_mass_mₑ": 1.3, "hole_masses_by_direction_mₑ": {"in the ab plane": 1.1, "along c": 1.8}, "hole_density_of_states_mass_mₑ": 4.7, "effective_density_of_valence_states_at_300_K_per_cm3": 2.6e+20, "valence_top_at": "zone-boundary point k = (0.5, 0, 0.5)", "distance_to_the_next_valence_band_of_its_spin_eV": 0.37}, "structure": {"cell": {"a": 6.864, "c": 5.757}, "sites": [["Nb", "4a", 0, 0, 0], ["Tc", "4a", 0, 0, 0.466], ["O", "8b", 0, 0.285, 0.4746], ["O", "8b", 0, 0.2972, 0.9822]], "relaxed_in": "r²SCAN", "starting_structure": "a calculated one from the Alexandria database"}, "ground_state": {"method": "r²SCAN", "program": "dft", "energy_above_hull_meV_per_atom": 8, "magnetic_order": "antiferromagnetic"}, "notes_on_the_results": {"notes": ["HSE06 puts a band edge in another valley, so the masses may differ from these.", "The gap of these bands, 0.99 eV, is well under HSE06's, 1.90, so their edges may be other states than the real ones, or have other shapes.", "The remaining notes are on the crystal's structure and ground state.", "Without a U, the gap in r²SCAN of a compound with moments on an open d shell can be several times too narrow."]}, "run_times": {"this_property": ["r²SCAN single point with band energies, 7 runs (12 atoms, 7×7×7 k-mesh, spin-polarised): from 8 s (bands at 1 k-point) to 29 s (bands at 320 k-points) on 16 vCPUs (AMD EPYC), summing to 2.1 min.", "BoltzTraP2, band interpolation and Boltzmann transport (12 atoms, 8 bands, 678 irreducible k-points): 35 s on 4 vCPUs (AMD EPYC).", "Together these used 36 vCPU-minutes."]}}